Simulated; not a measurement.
{"formula": "Ba2Eu2Sb2O", "space_group": "I4/mmm", "property": "optical response and colour of a metal", "method": {"name": "r²SCAN+rVV10", "program": "dft", "known_error": "In our tests on 21 metals, its reflectance near 633 nm missed the measured one by 4 percentage points in the median, but by 19 to 28 in copper, TiN and AuAl₂, and in an earlier test by 38 in VN."}, "notes": ["The spectrum is that of independent particles, without local fields or spin–orbit coupling. The free electrons' damping isn't calculated, but taken as 0.1 eV. The transitions between bands are smeared by 0.1 eV, and their lifetimes, which would smooth peaks and dips, are left out.", "A reflectance is a flat surface's at normal incidence, and the colour is that of its mirror reflection in daylight. They and ε are means over polarisations. The film is free-standing and has that mean ε, and the sunlight is AM1.5G. The sphere is far smaller than the wavelength, and a value for a range is a mean over photon energy.", "These are the figures of the magnetic order that is given, and can change much with that order. The plasma energy and colour can be far off if the moments are false. r²SCAN+rVV10 misplaces the f levels of Eu, so the transitions from or to them are unreliable.", "The remaining notes are on the crystal's structure and ground state.", "r²SCAN can make the volume of a compound of divalent Eu 5% too small."], "caution": "Some of these results are doubtful; see the notes after them.", "values": {"unscreened_plasma_energy_of_free_electrons_eV": null, "polarisation_of_plasmon_and_onset": "none, as they are those of the mean ε", "lowest_plasmon_eV": null, "interband_onset_eV": null, "reflectance_percent": {"450 nm": 35, "550 nm": 32, "633 nm": 28, "650 nm": 27}, "permittivity_at_633_nm": {"ε1": 9.1, "ε2": 3.4}, "interband_ε2": {"0.5 eV": 8.5, "0.75 eV": 7.3, "1 eV": 6.3, "1.25 eV": 3.8, "1.5 eV": 3.7, "2 eV": 3.5, "3 eV": 6.8, "5 eV": 8.1}, "colour_CIELAB": {"L*": 63, "a*": -5, "b*": -3, "C*": 6}, "sunlight_absorbed_by_an_opaque_piece_percent": 71, "daylight_through_a_10_nm_film_percent": 50, "width_of_hyperbolic_range_eV": 0.0, "absorption_of_a_small_sphere_in_water_um2_per_um3": {"400 to 700 nm": 11, "700 to 1350 nm": 4.4}, "mean_interband_ε2_from_800_to_2500_nm": 5.7}, "structure": {"cell": {"a": 4.983, "c": 17.763}, "sites": [["Ba", "4e", 0, 0, 0.1677], ["Eu", "4c", 0, 0.5, 0], ["Sb", "4e", 0, 0, 0.3709], ["O", "2a", 0, 0, 0]], "relaxed_in": "r²SCAN+rVV10", "starting_structure": "a calculated one, made by putting other elements into a structure from the Materials Project or the Crystallography Open Database and relaxing it with the learned potential PET-OMat"}, "ground_state": {"method": "r²SCAN+rVV10", "program": "dft", "energy_above_hull_meV_per_atom": 0, "magnetic_order": "ferromagnetic", "kind_of_order_is_decided_in_this_method": false}, "notes_on_the_results": {"notes": ["In this method it is a semimetal, whose few free carriers depend on how the Fermi level is smeared. Their plasma energy comes out about 0.5 eV (0.6 across c and 0.4 along c), which is too rough to count as a value, and the plasmon gets none either.", "Up to 8 eV, the mean ε₂ of the transitions between bands has local peaks of 10 at 2.6 eV and 8.5 at 4.4 eV. It is already over 1 at 0.3 eV, the lowest energy that is looked at, so no onset is given.", "The absorption of a small sphere of it in water has no strong, clear peak between 0.5 and 5 eV, but rises to 47 μm² per μm³ by 5 eV. The sphere's plasmon needs ε₁ near −3.5 and a small ε₂.", "From 5.36 eV to 5.48 eV, ε₁ is negative for one polarisation and positive for another, and that is the widest of several such stretches. But to count as hyperbolic it has to be larger in size than ε₂ in both, and no such range is 0.05 eV wide. Within that stretch it comes nearest at 5.44 eV, where ε is −0.08 + 6.7i across c and 0.62 + 6.8i along c.", "The remaining notes are on the crystal's structure and ground state.", "The magnetic order is undecided, since the lowest states are too close to rank with confidence.", "r²SCAN puts europium's filled 4f states too high, which often closes a gap, and then makes its magnetic order unreliable. In that functional the crystal's electrons nearly fill whole bands, so the real one may well be a semiconductor.", "Spin–orbit coupling takes the ground state's density of states at the Fermi level from 0.10 to 0.76 per eV per atom. So large a change may come from a sharp peak, and is then unreliable.", "r²SCAN+rVV10 can choose the wrong magnetic order in a metal."]}, "run_times": {"this_property": ["r²SCAN+rVV10 single point with independent-particle optics (7 atoms, 392 k-points, 196-point k-mesh for the optics, 146 bands, k·p interpolation between the k-points, spin-polarised): 85 s on 16 vCPUs (Intel Xeon)."]}}